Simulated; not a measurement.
{"formula": "BaCo2Sn2O7", "space_group": "C2/m", "property": "lattice thermal conductivity", "of": {"temperature_K": 600}, "method": {"name": "the phonons' Boltzmann equation with three-phonon, four-phonon and isotope scattering but none by spins, and wave-like tunnelling between branches, on forces from r²SCAN+U", "program": "The DFT code, phono3py 4.13 and FourPhonon 1.3, with our own scripts for the force constants", "known_error": "In our tests near 300 K, some in PBEsol, crystals that were too anharmonic for this method or had imaginary modes came out at 0.3 to 4 times the measured value."}, "notes": ["The crystal is taken as perfectly ordered, and any mixing of its elements on one kind of site, as in a solid solution, would usually lower the conductivity, and greatly if their masses differ widely.", "The forces are those of the antiferromagnetic state that was calculated, at 0 K. Heat that the spins carry is left out, and so is their scattering of phonons. That scattering would lower the lattice's part, above all where the spins are disordered. In our test at 300 K, MnF₂, MnO and MnTe, and NiO and Fe₂O₃ with a U, came out at 0.7 to 1.4 times their measured conductivities, but Cr₂O₃ at 3.4 times.", "Wavevectors q are in the reciprocal axes of the conventional cell.", "The values leave out spin–orbit coupling.", "The remaining notes are on the crystal's structure and ground state.", "In our tests on oxides, the gap in r²SCAN with a U missed measured ones by 0.5 eV on average, and was about as often too wide as too narrow.", "r²SCAN+U can choose the wrong magnetic order, or give one to a crystal that really has none.", "With a U, an order of the d orbitals can distort a crystal far more than it really does."], "caution": "Some of these results are doubtful; see the notes after them.", "structure": {"cell": {"a": 5.888, "b": 5.899, "c": 9.079, "beta": 108.89}, "sites": [["Ba", "2a", 0, 0, 0], ["Co", "4h", 0, 0.2476, 0.5], ["Sn", "4i", 0.3827, 0, 0.7651], ["O", "2b", 0, 0.5, 0], ["O", "4i", 0.2668, 0, 0.5269], ["O", "8j", 0.1266, 0.2485, 0.7565]], "relaxed_in": "r²SCAN+U (U = 2.3 eV on Co)", "starting_structure": "a calculated one from the Alexandria database"}, "values": {"conductivity_W_per_m_K": null}, "ground_state": {"method": "r²SCAN+U", "program": "dft", "energy_above_hull_meV_per_atom": 49, "magnetic_order": "antiferromagnetic"}, "notes_on_the_results": {"notes": ["Those differ slightly, which adds to the error of any difference between the runs, and can by itself fail a check.", "The conductivity isn't settled, since at 600 K the calculated widths of its phonons are on average 10.3% of their frequencies, and we trust this perturbation theory only up to 8%. The fitted force constants give no imaginary phonon.", "The solution itself came to 2.08 W/(m K), as a mean over directions. That and the figures below may be far off, and count as no values. In our tests, crystals that were too anharmonic mostly came out at 0.4 to 0.9 times their measured conductivities, but CuI at 4 times. The force constants were fitted to the forces in 58 randomly displaced supercells, with Born charges found by perturbation theory with PBEsol+U, on the crystal as relaxed in that, with a U of 3.32 eV on Co.", "By direction, the solution came to 2.34 W/(m K) along a, 2.27 along b and 1.74 along c, and its principal values are 1.63, 2.27 and 2.35. The lowest lies 4° from the normal to a and b.", "The heat capacity is 3.14 MJ/(m³ K). In displacements as large as classical thermal motion's, the cubic forces are 22% of the harmonic ones. The strongest bonds set that figure, which says little of a loosely held atom. Over all the modes, most of which carry little heat, the phonons' widths are on average 10.3% of their frequencies. Four-phonon collisions make 17% of the scattering of those that carry the heat.", "Half of the heat is carried by phonons below 68 cm⁻¹, and nine tenths below 317, in a spectrum that reaches 774. Half is carried by free paths of over 8.0 nm, in modes that hold 0.72% of the heat capacity. Half is carried by phonons that are faster than 3.0 km/s, and half by those that live longer than 2.6 ps. These medians follow whichever modes still carry the heat, so more scattering can raise them.", "By frequency, in steps of 50 cm⁻¹ from zero, the shares of the heat are 33, 30, 9, 10, 5, 3, 2, 1, 1 and 2%, with 5% above 500. By branch, counted from the lowest at each wavevector, the first 6 carry 12, 25, 23, 3, 3 and 2%, and the other 30 together 32%.", "These are the 8 modes with the largest shares of the heat on this mesh of 810 wavevectors, each with its number of equivalent wavevectors, its frequency, speed and lifetime, and their joint share: branch 3 at q = (1/9, 0, 0), ×2, 43 cm⁻¹, 6.3 km/s, 12 ps, 3.8%; branch 3 at q = (0, 1/9, 0), ×2, 40 cm⁻¹, 6.3 km/s, 12 ps, 3.7%; branch 3 at q = (1/9, 0, −1/5), ×2, 53 cm⁻¹, 5.9 km/s, 9.0 ps, 3.0%; branch 2 at q = (1/9, 1/9, 0), ×4, 32 cm⁻¹, 3.4 km/s, 16 ps, 2.6%; branch 3 at q = (0, 1/9, 1/5), ×4, 60 cm⁻¹, 5.5 km/s, 5.0 ps, 2.3%; branch 2 at q = (1/9, 1/9, −1/5), ×4, 36 cm⁻¹, 3.3 km/s, 13 ps, 2.2%; branch 3 at q = (1/9, 1/9, −1/5), ×4, 64 cm⁻¹, 5.5 km/s, 4.0 ps, 1.8%; branch 1 at q = (0, 0, 1/5), ×2, 26 cm⁻¹, 3.3 km/s, 16 ps, 1.7%. The modes nearest Γ also stand for the longer waves that the mesh misses, so their shares, and those of the lowest frequencies, depend on the mesh. The four-phonon rates are sampled at random, so the lifetime and share of a mode that is scattered mostly that way can be far off.", "It would be 16% higher without four-phonon scattering, the same with one isotope of each element, and the same by relaxation times, which treat every collision as resisting the flow. Tunnelling between modes gives 31% of it, or 0.65 W/(m K), which is left out of the shares of the heat above. Our own correction for the longest sound waves, which phono3py's mesh samples poorly, gives 10% of the conductivity. In grains of 100 nm, whose walls scatter every phonon, it is 1.86 W/(m K), or 89% as much. That includes 0.65 W/(m K) of tunnelling, which was calculated again with the walls' scattering added to the modes' widths. Of the heat in those grains, tunnelling aside, half is carried below 83 cm⁻¹ and nine tenths below 381, and the lowest three branches carry 54%. With tunnelling, the conductivity within such a grain is 2.10 W/(m K) along a, 2.05 along b and 1.53 along c. Tunnelling isn't calculated again for the mean values without four-phonon scattering and with one isotope of each element, but is held at 0.65 W/(m K).", "By the fitted force constants, the lowest optical mode at Γ is 106 cm⁻¹, moving the atoms mostly along a, with 69% of its kinetic energy on Ba and 23% on Co; and the lowest mode of the waves that double the cell, at q = (0, 0, 1/2), is 56 cm⁻¹, moving the atoms mostly along b, with 48% of its kinetic energy on Ba and 41% on Sn. A mode can be low because its atoms are heavy, so these shares needn't show which atom is held most loosely.", "At 600 K its phonons are strongly damped. Heat then also shifts their frequencies, which is left out, and can change the value by a third or more.", "A separate calculation of its harmonic spectrum, by frozen waves, found no imaginary mode at its own wavevectors.", "The remaining notes are on the crystal's structure and ground state.", "The crystal's structure is within 0.1 Å of space group I4/mmm.", "The crystal's relaxation began in space group I4/mmm with 12 atoms in the primitive cell, and didn't keep that symmetry."]}, "run_times": {"this_property": ["Drawing of randomly displaced supercells: 3 s on 4 vCPUs (Intel Xeon).", "r²SCAN+U single point, 58 runs (spin-polarised): from 44 s (96 atoms, 4 k-points) to 23 min (120 atoms, 12 k-points) on 16 vCPUs, summing to 5.3 h.", "r²SCAN+U single point (120 atoms, 6 k-points, spin-polarised): 26 min on 16 vCPUs (Intel Xeon).", "r²SCAN+U single point, 3 runs (spin-polarised): from 14 min (72 atoms, 2×2×2 k-mesh) to 51 min (120 atoms, 3 k-points) on 32 vCPUs (Intel Xeon), summing to 88 min.", "r²SCAN+U single point, with its SCF unconverged, 3 runs (spin-polarised): from 7.1 min (72 atoms, 2×2×2 k-mesh) to 21 min (120 atoms, 3 k-points) on 16 vCPUs, summing to 40 min.", "PBEsol+U single point, 4 runs (24 atoms, spin-polarised): from 24 s to 38 s (both of those: 36 k-points) on 4 vCPUs (Intel Xeon), summing to 2.1 min.", "PBEsol+U single point (24 atoms, 192 k-points, spin-polarised): 24 s on 16 vCPUs (AMD EPYC).", "PBEsol+U search for the lowest filling of the orbitals, 2 runs (24 atoms, 12 k-points, spin-polarised, light settings): 22 s to 2.9 min each on 4 vCPUs (Intel Xeon).", "PBEsol+U relaxation, 2 runs (24 atoms, spin-polarised): 24 s (72 k-points, 7 steps) and 26 s (144 k-points, 2 steps) on 16 vCPUs.", "PBEsol+U single point with band energies, 2 runs (24 atoms, 144 k-points, spin-polarised): 23 s (bands at 5 k-points) and 66 s (bands at 159 k-points) on 16 vCPUs.", "PBEsol+U DFPT permittivity and Born charges with their ground state (24 atoms, 72 k-points, 480-point k-mesh for the field's response in a reduced basis, spin-polarised): 5.6 min on 32 vCPUs (AMD EPYC).", "phono3py and FourPhonon, phonon Boltzmann transport with three-phonon scattering and randomly sampled four-phonon processes, after a fit of force constants to given forces (12 atoms, 810 three-phonon q-points): 7.1 min on 16 vCPUs (AMD EPYC).", "Together these used 155 vCPU-hours."]}}